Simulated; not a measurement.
{"material": "amorphous SiO₂/largely crystalline HfO₂ with an oxide layer of 75% La and 25% P", "family": "dipole layers between amorphous silica and largely crystalline hafnia", "design": {"dopant": "La", "codopant": "P", "share": 25}, "added_cations_1e14_per_cm2": {"La": 5.44, "P": 1.81}, "method": "Learned potentials made this structure. NEP89 quenched the two films, and PET-MAD relaxed them, and then, with every mass set to 25 u, melted the middle of the stack at 5000 K, held it at 3200 K for 4.5 ps, cooled it to 1400 K in 9 ps and then to 100 K, and relaxed it. r²SCAN at 500 eV (PAW, Γ point, dipole correction) then relaxed it for up to 12 steps, towards 0.12 eV/Å. Atoms tagged 0 stayed where the potentials put them, and those tagged 2 moved as one body. The undoped stacks' and crystalline oxides' values were calculated beforehand in the DFT code, with the same PAW files. A threshold shift is the vacuum step of a blank, which is the same stack with a layer of HfO₂, less this stack's. In trials with P alone, no chain of bonds joined the silica to the hafnia in 3 of 16 cells. The shift of such a cell is that of two separate faces with the oxide between them, and not of a bonded gate stack.", "check_against_measurements": "This method missed its check: for six elements, differences between mean shifts were 0.32 V off, where 0.25 was allowed and predicting no change gives 0.44. That supports a large change's direction, and not its size. The other quantities are unchecked. No measured shift was compared for P.", "limits": "There is no silicon channel, gate metal or fixed charge, and the layer was put at the interface by hand. The potentials have no explicit long-range electrostatics. PET-MAD's energies favour large dipoles more than r²SCAN's do, so it probably exaggerates differences between layers. The slab's free faces can set its gap. The melt's height is fixed by an assumed volume for each oxide, which the added thickness mostly repeats.", "note": "This is one small glass. Its step scatters from glass to glass by 0.6 to 1.2 V, depending on the layer, so only the mean of many is a prediction. A state's shares are as the DFT code divides it among the atoms, and another division would give other shares.", "zero_of_the_shifts": "The blank only adds HfO₂ to HfO₂, which should shift nothing, yet its vacuum step lies 0.26 ± 0.05 V from that of the stack with no layer, for an unknown cause. So the zero of these shifts is unsure by about that much, and those from the blank were mostly more negative than the measured ones.", "threshold_shift_of_all_cells_V": {"mean": -0.515, "standard_error": 0.074, "cells": 128, "mean_from_the_stack_with_no_layer": -0.25}, "r2SCAN": {"vacuum_step_hafnia_less_silica_eV": -0.225, "slab_gap_eV": 3.974, "highest_filled_state_shares": {"Si": 0.0, "O": 0.95, "Hf": 0.05, "La": 0.0, "P": 0.0}, "lowest_empty_state_shares": {"Si": 0.05, "O": 0.45, "Hf": 0.05, "La": 0.45, "P": 0.0}, "threshold_shift_V": -1.147, "largest_force_left_eV_per_angstrom": 0.565, "dopants": {"La": {"effective_coordination_number": 6.15, "oxygen_bond_angstrom": 2.465, "share_of_its_oxygens_on_Si": 0.25, "share_of_its_oxygens_on_Hf": 0.57}, "P": {"effective_coordination_number": 3.95, "oxygen_bond_angstrom": 1.54, "share_of_its_oxygens_on_Si": 0.12, "share_of_its_oxygens_on_Hf": 0.25}}, "Si_O_Si_bridges": 45, "oxygens_on_one_Si": 6, "O_O_bonds": 0}, "structure_from_the_learned_potentials": {"cell_angstrom": [10.5, 10.5, 30.0], "elements": "Si Si Si O Si O Si O O O O Si Si Si Si O O Si O Si Si O O Si O Si O O Si O O Si O Si O Si Si O Si Si Si O O O O O O O O Si O O O O Si O O O O O O O O O O O O O O O O O O Hf Hf O O O O O O O O O Hf O O O O O O O O Hf O O O Hf O Hf O O Hf O Hf Hf Hf O O O Hf O O Hf Hf O O Hf O O Hf Hf O O O Hf Hf O O Hf Hf O Hf O O O O Hf Hf O O Hf O O O O O La O O O O O La La La O La P P O O O O O La", "tags": "1011110001110111010111011010011010000100011100000101010010010000010101112111121121112221222121112212112211222222221122221121211112112121121212211111111111111111111111", "positions_angstrom": [[1.713, 6.959, 11.381], [4.583, 10.281, 6.348], [5.416, 6.098, 11.294], [8.174, 9.427, 12.034], [8.176, 10.34, 13.448], [8.159, 4.001, 10.364], [7.96, 3.932, 8.734], [3.571, 0.845, 5.591], [2.392, 4.998, 7.853], [4.297, 9.827, 12.431], [5.688, 6.838, 9.882], [8.205, 5.372, 11.266], [2.43, 1.911, 6.108], [4.661, 0.376, 11.232], [4.283, 3.129, 10.685], [3.414, 0.518, 10.17], [4.439, 0.126, 7.951], [1.931, 3.863, 12.348], [9.932, 1.533, 7.607], [9.889, 4.295, 13.46], [7.665, 0.239, 11.166], [4.83, 4.609, 10.964], [4.771, 2.489, 9.129], [3.783, 8.311, 12.974], [4.802, 1.951, 11.77], [3.667, 1.329, 8.753], [2.762, 6.743, 10.121], [2.744, 3.464, 5.679], [8.448, 7.494, 6.905], [6.998, 10.156, 14.536], [4.636, 7.099, 12.305], [3.612, 7.319, 6.636], [1.728, 5.518, 12.133], [7.721, 10.218, 6.167], [0.664, 5.128, 5.987], [2.115, 6.365, 8.684], [6.062, 6.389, 8.374], [9.252, 5.39, 12.472], [2.249, 4.91, 6.228], [8.604, 1.15, 8.46], [9.87, 1.815, 6.003], [2.669, 3.278, 10.967], [0.322, 7.661, 10.829], [8.591, 6.51, 10.19], [9.361, 3.34, 5.666], [0.924, 1.578, 5.538], [7.606, 2.42, 8.276], [9.434, 7.773, 8.183], [8.337, 8.736, 5.865], [9.95, 7.07, 9.551], [4.711, 6.505, 7.514], [7.715, 1.188, 12.521], [7.852, 10.403, 7.78], [6.134, 0.034, 10.619], [9.651, 4.77, 6.409], [9.295, 4.494, 7.982], [0.562, 6.043, 9.014], [6.132, 10.405, 5.822], [3.072, 6.178, 5.579], [0.102, 5.031, 14.704], [4.128, 8.732, 6.049], [7.008, 7.414, 7.599], [8.808, 6.131, 6.075], [6.715, 4.896, 8.364], [2.352, 7.602, 7.645], [9.579, 10.283, 14.248], [8.712, 0.802, 5.424], [2.246, 8.146, 12.371], [2.51, 1.845, 7.735], [8.706, 0.742, 10.026], [6.828, 5.765, 11.982], [0.36, 3.371, 12.539], [8.759, 1.648, 24.503], [3.524, 6.72, 20.452], [8.708, 10.307, 20.441], [7.146, 6.364, 19.335], [3.548, 4.873, 18.743], [8.729, 3.399, 22.548], [4.594, 10.005, 18.83], [9.854, 10.356, 18.685], [1.074, 8.634, 24.576], [4.355, 8.617, 20.941], [6.353, 3.333, 18.78], [1.034, 5.557, 17.219], [4.883, 5.136, 23.033], [8.762, 8.64, 24.512], [8.726, 10.387, 22.556], [1.22, 3.446, 19.194], [6.003, 3.39, 22.736], [3.513, 1.641, 24.515], [8.732, 6.898, 22.547], [5.263, 0.866, 16.853], [0.759, 6.893, 22.747], [3.136, 3.442, 20.352], [7.204, 8.519, 17.42], [2.15, 5.197, 20.886], [3.515, 8.631, 24.503], [7.473, 6.889, 24.129], [2.143, 1.686, 20.88], [10.139, 5.144, 23.034], [1.863, 10.122, 19.407], [1.407, 1.331, 17.349], [7.468, 3.394, 24.129], [3.48, 6.87, 22.555], [8.7, 6.979, 20.434], [3.5, 0.074, 20.512], [10.139, 8.639, 23.046], [3.474, 10.393, 22.558], [3.474, 3.381, 22.549], [3.513, 5.127, 24.509], [10.14, 1.642, 23.041], [1.072, 1.642, 24.571], [1.07, 5.142, 24.567], [7.47, 10.391, 24.137], [6.142, 8.613, 19.033], [9.964, 8.674, 20.801], [0.751, 3.392, 22.75], [2.224, 10.388, 24.146], [6.324, 8.637, 24.56], [0.752, 10.389, 22.763], [5.644, 1.538, 18.738], [5.641, 5.131, 18.79], [6.318, 5.14, 24.558], [2.268, 9.062, 17.036], [8.76, 5.148, 24.5], [0.85, 5.437, 19.325], [3.209, 0.415, 17.267], [3.477, 5.317, 15.242], [9.858, 1.442, 20.79], [2.222, 6.884, 24.14], [0.628, 8.751, 18.413], [1.952, 7.271, 19.237], [4.882, 1.641, 23.039], [9.89, 7.026, 18.709], [6.32, 1.647, 24.562], [7.197, 0.289, 19.12], [7.39, 8.655, 20.599], [4.891, 8.635, 23.036], [0.811, 1.463, 19.348], [5.998, 10.391, 22.752], [10.304, 8.637, 16.512], [2.223, 3.388, 24.138], [6.005, 6.886, 22.738], [4.821, 5.106, 20.838], [8.299, 4.386, 16.452], [2.644, 3.324, 13.666], [7.409, 2.089, 15.844], [8.286, 10.348, 16.59], [3.576, 1.872, 18.773], [3.521, 8.342, 14.549], [4.112, 3.179, 16.258], [9.85, 2.418, 16.118], [5.619, 4.023, 14.501], [1.343, 9.643, 14.805], [5.263, 1.591, 14.61], [1.674, 3.422, 15.881], [9.91, 5.38, 20.76], [3.255, 6.878, 16.885], [8.549, 3.092, 15.682], [4.712, 4.457, 15.618], [4.724, 7.162, 18.758], [2.974, 0.681, 15.276], [4.869, 1.6, 20.846], [5.426, 5.345, 16.711], [8.658, 3.414, 14.129], [9.468, 6.367, 16.401]]}, "structure_after_r2SCAN": {"cell_angstrom": [10.5, 10.5, 30.0], "elements": "Si Si Si O Si O Si O O O O Si Si Si Si O O Si O Si Si O O Si O Si O O Si O O Si O Si O Si Si O Si Si Si O O O O O O O O Si O O O O Si O O O O O O O O O O O O O O O O O O Hf Hf O O O O O O O O O Hf O O O O O O O O Hf O O O Hf O Hf O O Hf O Hf Hf Hf O O O Hf O O Hf Hf O O Hf O O Hf Hf O O O Hf Hf O O Hf Hf O Hf O O O O Hf Hf O O Hf O O O O O La O O O O O La La La O La P P O O O O O La", "tags": "1011110001110111010111011010011010000100011100000101010010010000010101112111121121112221222121112212112211222222221122221121211112112121121212211111111111111111111111", "positions_angstrom": [[1.771, 7.057, 11.324], [4.583, 10.281, 6.348], [5.509, 6.084, 11.262], [8.501, 9.709, 12.138], [8.753, 10.784, 13.401], [8.19, 3.98, 10.355], [7.96, 3.932, 8.734], [3.571, 0.845, 5.591], [2.392, 4.998, 7.853], [4.458, 9.799, 12.296], [5.739, 6.871, 9.87], [8.296, 5.31, 11.308], [2.43, 1.911, 6.108], [4.795, 0.43, 11.198], [4.311, 3.155, 10.67], [3.499, 0.532, 10.184], [4.439, 0.126, 7.951], [2.068, 4.019, 12.371], [9.932, 1.533, 7.607], [10.121, 4.427, 13.673], [7.861, 0.404, 11.209], [4.916, 4.614, 10.903], [4.771, 2.489, 9.129], [3.922, 8.326, 12.849], [4.883, 1.998, 11.748], [3.667, 1.329, 8.753], [2.814, 6.77, 10.078], [2.744, 3.464, 5.679], [8.448, 7.494, 6.905], [7.719, 10.712, 14.618], [4.712, 7.057, 12.263], [3.612, 7.319, 6.636], [1.699, 5.614, 12.047], [7.721, 10.218, 6.167], [0.664, 5.128, 5.987], [2.115, 6.365, 8.684], [6.062, 6.389, 8.374], [9.277, 5.22, 12.555], [2.249, 4.91, 6.228], [8.604, 1.15, 8.46], [9.87, 1.815, 6.003], [2.707, 3.334, 10.978], [0.403, 7.78, 10.744], [8.712, 6.478, 10.27], [9.361, 3.34, 5.666], [0.924, 1.578, 5.538], [7.606, 2.42, 8.276], [9.434, 7.773, 8.183], [8.337, 8.736, 5.865], [9.991, 7.098, 9.55], [4.711, 6.505, 7.514], [8.036, 1.513, 12.429], [7.852, 10.403, 7.78], [6.331, 0.159, 10.692], [9.651, 4.77, 6.409], [9.295, 4.494, 7.982], [0.573, 6.039, 9.021], [6.132, 10.405, 5.822], [3.072, 6.178, 5.579], [0.393, 5.39, 14.699], [4.128, 8.732, 6.049], [7.008, 7.414, 7.599], [8.808, 6.131, 6.075], [6.715, 4.896, 8.364], [2.352, 7.602, 7.645], [10.231, 10.828, 14.021], [8.712, 0.802, 5.424], [2.376, 8.21, 12.294], [2.51, 1.845, 7.735], [8.856, 0.772, 9.993], [6.914, 5.783, 11.95], [0.581, 3.423, 12.808], [9.836, 2.211, 24.224], [4.538, 7.259, 20.19], [9.695, 10.872, 20.195], [8.132, 6.908, 19.112], [4.52, 5.465, 18.477], [9.806, 3.962, 22.269], [5.597, 10.562, 18.58], [10.819, 10.916, 18.46], [2.152, 9.197, 24.297], [5.464, 9.161, 20.648], [6.967, 3.893, 18.799], [1.907, 6.149, 16.984], [5.961, 5.699, 22.754], [9.84, 9.204, 24.233], [9.804, 10.951, 22.277], [2.22, 3.995, 18.771], [7.081, 3.953, 22.457], [4.591, 2.204, 24.236], [9.809, 7.462, 22.268], [6.027, 1.22, 16.502], [1.836, 7.456, 22.468], [4.306, 3.961, 20.044], [8.252, 8.954, 17.248], [3.194, 5.677, 20.614], [4.592, 9.195, 24.224], [8.55, 7.453, 23.85], [3.15, 2.298, 20.576], [11.216, 5.708, 22.755], [2.858, 10.718, 19.118], [2.293, 1.826, 17.005], [8.545, 3.957, 23.85], [4.557, 7.433, 22.276], [9.684, 7.518, 20.205], [4.52, 0.668, 20.246], [11.216, 9.202, 22.767], [4.551, 10.956, 22.279], [4.552, 3.944, 22.27], [4.59, 5.69, 24.23], [11.217, 2.205, 22.762], [2.15, 2.206, 24.292], [2.147, 5.705, 24.288], [8.548, 10.955, 23.858], [7.107, 9.151, 18.856], [10.999, 9.242, 20.502], [1.829, 3.955, 22.471], [3.301, 10.951, 23.867], [7.401, 9.2, 24.281], [1.83, 10.952, 22.484], [6.632, 2.056, 18.28], [6.63, 5.716, 18.44], [7.395, 5.704, 24.279], [3.121, 9.54, 16.849], [9.837, 5.712, 24.221], [1.852, 5.945, 19.116], [4.086, 0.861, 17.047], [4.184, 5.7, 15.017], [10.864, 2.008, 20.523], [3.3, 7.447, 23.861], [1.577, 9.286, 18.272], [2.91, 7.807, 19.039], [5.96, 2.204, 22.76], [10.848, 7.563, 18.511], [7.398, 2.21, 24.283], [8.139, 0.785, 18.867], [8.423, 9.199, 20.38], [5.968, 9.199, 22.757], [1.784, 2.058, 19.083], [7.076, 10.954, 22.473], [11.127, 9.195, 16.359], [3.3, 3.951, 23.858], [7.082, 7.449, 22.459], [5.855, 5.726, 20.56], [8.851, 5.04, 16.791], [2.997, 3.711, 13.61], [8.029, 2.641, 16.632], [9.234, 10.86, 16.508], [4.551, 2.356, 18.483], [3.776, 8.478, 14.42], [4.882, 3.6, 16.064], [10.476, 3.07, 16.68], [6.295, 4.396, 14.232], [2.069, 10.215, 14.683], [5.945, 1.995, 14.379], [2.351, 4.007, 15.901], [10.92, 5.915, 20.523], [4.071, 7.351, 16.654], [9.131, 3.637, 16.26], [5.43, 4.869, 15.372], [5.703, 7.716, 18.455], [3.87, 1.001, 14.999], [5.843, 2.161, 20.583], [6.22, 5.798, 16.365], [9.082, 3.573, 14.657], [10.113, 7.026, 16.361]]}, "run_times": ["melt and quench of 2 cells with the learned potential PET-MAD, 64 runs (166 atoms): 2,518 to 6,995 s each on 4 vCPUs (AMD EPYC, Intel Xeon).", "r²SCAN relaxation, 128 runs (166 atoms): 120 to 967 s each on 16 vCPUs (AMD EPYC, Intel Xeon).", "HSE06 single point, 4 runs (166 atoms): 465 to 1,938 s each on 16 vCPUs (AMD EPYC, Intel Xeon)."]}